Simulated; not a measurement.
{"property": "binding energies and charge levels of a defect pair", "host": "4H-SiC", "formula": "SiC", "space_group": "P6_3mc", "defect": "Si on a site of C next to an interstitial F", "symbol": "Si_C–F_i", "method": "The defects' values and the gaps are calculated by DFT, and not measured. The main ones are the hybrid HSE06's, with r²SCAN's beside them where those were obtained. The program is the DFT code, a plane-wave PAW code, at 420 eV, with one mean-value k-point in each supercell. In every functional the cell is held at r²SCAN's lattice, and the host's sites and the distances between them are r²SCAN's. At each charge r²SCAN relaxed many starts in the small cell (sites, bonds made or broken, spins and random moves), and the best of those in the main cell. HSE06 then relaxed the best few at the charges that might be stable, with further starts where a carrier might settle on one atom. In the main cell the lowest states' energies add r²SCAN's change from that k-point to a 2×2×2 mesh. Charged cells have Kumagai and Oba's correction (Phys. Rev. B 89, 195205), by our own code, with the static permittivity. Band edges are the perfect crystal's in the same functional, a hybrid's from a coarse mesh plus r²SCAN's change to a fine one, and they aren't shifted to the measured gap. As a check of the size, r²SCAN's lowest structures were relaxed again in the large cell. There is no spin–orbit coupling, dispersion term or vibrational energy. Each run's spin is collinear and fixed. Open shells with no net spin were tried only on dangling bonds in a covalent crystal, or where some moments had turned over by themselves. Holes on separate anions were mostly tried only with parallel spins, so their net spin is undecided.", "known_error": "Against 60 measured levels of pairs, most of them in Si and none a deep one in an oxide, this method's HSE06 missed by 0.09 eV on average and by at most 0.42, so close levels or spins may be in the wrong order, and 14 of the 60 came out metastable or at or beyond a band's edge. Against 18 measured binding energies HSE06 missed by 0.21 eV on average and by at most 0.74, nearly always binding too strongly. Other functionals' values weren't checked against measurements. Levels in wide-gap oxides and nitrides are probably less sure, since they move with the share of exact exchange. The large cell moved about 95% of r²SCAN's levels and bindings by 0.09 eV or less, though it tends to move a layered host's further. Searching 61 defects again, with three times the random moves, found a lower state in HSE06 for 5 of them, by 0.2 to 0.5 eV, and at 7 of 183 stable charges.", "definitions": "The two parts are nearest neighbours of their kinds of site, and an interstitial lies beside its partner or on an atom beside it. A binding energy is the separate parts' energy less the pair's, so it's positive where they attract. At a fixed charge the parts share it in the cheapest way that their counted states allow, which may leave a hole (h⁺) or an electron (e⁻) to the crystal. At a given Fermi level each has its own stable charge, and electrons come and go at that level. A neutral defect is the lowest of its neutral state and its charged ones with their carriers given to the crystal, at the band's edge or self-trapped. Each charge has the lowest sites, shape and spin that were found for it, so a level may join states on unlike sites. Levels are thermodynamic. Stable charges, structures and unlabelled values are HSE06's. A level at or just beyond an edge is of a localised state, and may lie inside the real gap, above all where HSE06's is too narrow. Another functional's values are for the same charges, from its own valence band, and may lie outside its own gap. They're left out where no such state was obtained in it, or its lowest isn't counted. A state isn't counted if a carrier has over 30% of its weight spread on the far half of the atoms, so shallow, hydrogen-like levels are missing, and such a donor or acceptor shows as charged across the gap. Nor is one in which the host breaks down at an extreme charge, by joining its anions with more holes than the parts bring or by further atoms leaving their sites, though most that have a milder charge's shape do count, as do most pairs with v_O at +2. Such states weren't searched in full. A state's energy is its cell's less the perfect cell's, with its electrons exchanged at the valence band's top and no reservoir for its atoms. Its nearest atoms are in Å from its middle. An atom's moment is the spin in its share of the cell, which can be a neighbour's dangling bond's. A small v is a vacancy.", "notes_with_values_in_HSE06_unless_they_name_another_method": [], "band_gap_eV": {"HSE06": 3.14, "r2SCAN": 2.6}, "binding_energies": {"at_fixed_charge": [{"reaction": "Si_C(+1) + F_i(+1) + h⁺ → Si_C–F_i(+3)", "binding_eV": {"HSE06": 2.43}}, {"reaction": "Si_C(0) + F_i(+1) → Si_C–F_i(+1)", "binding_eV": {"HSE06": 1.52, "r2SCAN": 1.55, "r2SCAN_in_the_large_cell": 1.55}}, {"reaction": "Si_C(0) + F_i(-1) → Si_C–F_i(-1)", "binding_eV": {"HSE06": 0.29, "r2SCAN": 0.26, "r2SCAN_in_the_large_cell": 0.32}}], "by_fermi_level_in_HSE06": [{"fermi_level": "the valence band's top", "reaction": "Si_C(+1) + F_i(+1) → Si_C–F_i(+3) + e⁻", "binding_eV": {"HSE06": 2.43}}, {"fermi_level": "mid-gap", "reaction": "Si_C(0) + F_i(-1) → Si_C–F_i(-1)", "binding_eV": {"HSE06": 0.29}}, {"fermi_level": "the conduction band's bottom", "reaction": "Si_C(0) + F_i(-1) → Si_C–F_i(-1)", "binding_eV": {"HSE06": 0.29}}], "between_neutral_defects_in_HSE06": {"binding_eV": {"HSE06": 1.5}, "with_their_carriers_in_the_crystal": ["F_i(-1)"]}}, "stable_charges_in_HSE06": [3, 1, -1], "charge_transition_levels": [{"transition": "(+3/+1)", "above_valence_band_eV": {"HSE06": 0.61, "r2SCAN": 0.2, "r2SCAN_in_the_large_cell": 0.24}, "below_conduction_band_in_HSE06_eV": 2.53}, {"transition": "(+1/-1)", "above_valence_band_eV": {"HSE06": 1.55, "r2SCAN": 1.14, "r2SCAN_in_the_large_cell": 1.12}, "below_conduction_band_in_HSE06_eV": 1.59}], "levels_of_metastable_charges_between": [{"transition": "(+3/+2)", "above_valence_band_eV": {"HSE06": 1.02, "r2SCAN": 0.54}, "below_conduction_band_in_HSE06_eV": 2.12}, {"transition": "(+2/+1)", "above_valence_band_eV": {"HSE06": 0.19, "r2SCAN": -0.13}, "below_conduction_band_in_HSE06_eV": 2.95}, {"transition": "(+1/0)", "above_valence_band_eV": {"HSE06": 1.9, "r2SCAN": 1.4}, "below_conduction_band_in_HSE06_eV": 1.24}, {"transition": "(0/-1)", "above_valence_band_eV": {"HSE06": 1.21, "r2SCAN": 0.88}, "below_conduction_band_in_HSE06_eV": 1.93}], "parts_alone": {"Si_C": {"stable_charges_in_HSE06": [1, 0], "charge_transition_levels": [{"transition": "(+1/0)", "above_valence_band_eV": {"HSE06": 0.3, "r2SCAN": 0.05, "r2SCAN_in_the_large_cell": 0.07}, "below_conduction_band_in_HSE06_eV": 2.84}]}, "F_i": {"stable_charges_in_HSE06": [1, -1], "charge_transition_levels": [{"transition": "(+1/-1)", "above_valence_band_eV": {"HSE06": 0.94, "r2SCAN": 0.5, "r2SCAN_in_the_large_cell": 0.51}, "below_conduction_band_in_HSE06_eV": 2.2}]}}, "states": [{"method": "HSE06, with r²SCAN's change to the finer mesh in its energy", "charge": 5, "stable_for_fermi_levels_eV": null, "net_spin_μB": 0, "structure": "One Si lies between the sites, with 3 C at 1.86 to 1.90 Å, 5 Si at 2.23 to 2.58 Å and 1 F at 2.41 Å. One F lies 0.79 Å from a 4-fold site of C, with 2 Si at 1.75 to 1.87 Å. Those two atoms are 2.41 Å apart. Of the host's other atoms, these have drawn together: Si–Si from 3.08 to 2.59 Å, Si–Si from 3.08 to 2.58 Å and Si–C from 3.15 to 2.24 Å.", "energy_eV": {"HSE06": -1188.026}, "of_which_Kumagai_Oba_correction_eV": 4.511}, {"method": "HSE06, with r²SCAN's change to the finer mesh in its energy", "charge": 4, "stable_for_fermi_levels_eV": null, "net_spin_μB": 1, "structure": "One Si lies between the sites, with 3 C at 1.90 to 1.96 Å, 6 Si at 2.24 to 2.60 Å and 1 F at 2.39 Å. One F lies 0.89 Å from a 4-fold site of C, with 2 Si at 1.73 to 1.88 Å. Those two atoms are 2.39 Å apart. Its largest moments, in μB, are 0.20 on Si, 0.19 on Si and 0.15 on Si.", "energy_eV": {"HSE06": -1188.072}, "of_which_Kumagai_Oba_correction_eV": 3.019}, {"method": "HSE06, with r²SCAN's change to the finer mesh in its energy", "charge": 3, "stable_for_fermi_levels_eV": [0.0, 0.61], "net_spin_μB": 0, "structure": "One Si lies 0.96 Å from a 4-fold site of C, with 1 F at 1.72 Å, 1 C at 1.97 Å and 3 Si at 2.17 to 2.56 Å. One F lies between the sites, with 2 Si at 1.72 to 1.75 Å. Those two atoms are 1.72 Å apart. Of the host's other atoms, these have drawn together: Si–Si from 3.08 to 2.50 Å, Si–Si from 3.08 to 2.57 Å, Si–Si from 3.08 to 2.50 Å and Si–C from 3.15 to 2.03 Å.", "energy_eV": {"HSE06": -1188.286}, "of_which_Kumagai_Oba_correction_eV": 1.76, "nearest_atoms": ["Si -0.74 0.44 0.03", "F 0.74 -0.44 -0.03", "Si 1.83 -1.05 1.18", "C -1.48 0.85 -1.75", "Si -0.02 2.11 1.21", "Si -1.85 -1.03 1.21", "Si 0.08 -0.05 -2.34", "C 1.55 -2.72 0.50", "C 3.15 0.02 0.50", "C -1.65 2.79 0.53", "C -3.26 0.02 0.53", "C -0.01 -1.85 -2.10", "C 1.60 0.94 -2.10"], "next_state_found": {"method": "HSE06, with r²SCAN's change to the finer mesh in its energy", "higher_by_eV": {"HSE06": 0.28}, "net_spin_μB": 0, "structure": "One F lies 0.92 Å from a 4-fold site of C, with 3 Si at 1.74 to 2.22 Å. One Si lies between the sites, with 2 C at 1.91 to 1.95 Å, 5 Si at 2.13 to 2.55 Å and 1 F at 2.22 Å. Those two atoms are 2.22 Å apart."}}, {"method": "HSE06, with r²SCAN's change to the finer mesh in its energy", "charge": 2, "stable_for_fermi_levels_eV": null, "net_spin_μB": 1, "structure": "One Si lies 0.73 Å from a 4-fold site of C, with 1 F at 1.68 Å, 3 Si at 2.14 to 2.29 Å and 3 C at 2.58 to 2.68 Å. One F lies between the sites, with 2 Si at 1.65 to 1.68 Å. Those two atoms are 1.68 Å apart. Its largest moments, in μB, are 0.30 on Si, 0.18 on C and 0.16 on Si.", "energy_eV": {"HSE06": -1187.266}, "of_which_Kumagai_Oba_correction_eV": 0.871}, {"method": "HSE06, with r²SCAN's change to the finer mesh in its energy", "charge": 1, "stable_for_fermi_levels_eV": [0.61, 1.55], "net_spin_μB": 0, "structure": "One Si lies 0.48 Å from a 4-fold site of C, with 1 F at 1.64 Å and 4 Si at 2.12 to 2.74 Å. One F lies between the sites, with 2 Si at 1.64 to 1.67 Å. Those two atoms are 1.64 Å apart.", "energy_eV": {"HSE06": -1187.073}, "of_which_Kumagai_Oba_correction_eV": 0.268, "nearest_atoms": ["Si 0.00 -0.31 0.76", "F 0.00 0.31 -0.76", "Si 0.00 -0.22 -2.34", "Si 1.84 -1.33 1.01", "Si -1.84 -1.33 1.01", "Si 0.01 1.81 1.16", "C 1.63 0.66 -2.40", "C -1.63 0.66 -2.41"], "next_state_found": {"method": "HSE06, with r²SCAN's change to the finer mesh in its energy", "higher_by_eV": {"HSE06": 0.02}, "net_spin_μB": 0, "structure": "One F lies between the sites, with 2 Si at 1.64 to 1.69 Å. One Si lies 0.58 Å from a 4-fold site of C, with 1 F at 1.69 Å, 3 Si at 2.11 to 2.15 Å and 1 C at 2.64 Å. Those two atoms are 1.69 Å apart."}}, {"method": "HSE06, with r²SCAN's change to the finer mesh in its energy", "charge": 0, "stable_for_fermi_levels_eV": null, "net_spin_μB": 1, "structure": "One F lies between the sites, with 4 Si at 1.89 to 2.07 Å and 5 C at 2.28 to 2.43 Å. One Si lies on a 4-fold site of C, with 1 F at 1.89 Å and 4 Si at 2.18 to 2.24 Å. Those two atoms are 1.89 Å apart. Its largest moments, in μB, are 0.24 on Si and 0.22 on Si.", "energy_eV": {"HSE06": -1185.174}, "of_which_Kumagai_Oba_correction_eV": 0}, {"method": "HSE06, with r²SCAN's change to the finer mesh in its energy", "charge": -1, "stable_for_fermi_levels_eV": [1.55, 3.14], "net_spin_μB": 0, "structure": "One F lies between the sites, with 4 Si at 1.86 to 2.22 Å and 5 C at 2.27 to 2.36 Å. One Si lies on a 4-fold site of C, with 4 Si at 2.12 to 2.19 Å and 1 F at 2.22 Å. Those two atoms are 2.22 Å apart.", "energy_eV": {"HSE06": -1183.967}, "of_which_Kumagai_Oba_correction_eV": 0.054, "nearest_atoms": ["F 0.00 0.93 -0.61", "Si 0.00 -0.93 0.61", "Si 1.50 1.78 -1.29", "Si -1.51 1.77 -1.29", "Si 0.00 -0.91 -1.58", "Si -0.01 -2.92 1.35", "Si -1.75 0.14 1.31", "Si 1.75 0.15 1.31", "C -1.64 1.89 0.64", "C 1.64 1.90 0.64", "C -0.01 2.76 -1.99", "C 1.62 0.00 -2.05", "C -1.62 -0.01 -2.05", "Si 0.00 2.69 1.23"], "next_state_found": {"method": "HSE06", "higher_by_eV": {"HSE06": 0.4}, "net_spin_μB": 0, "structure": "One F lies between the sites, with 3 Si at 1.72 to 1.91 Å and 2 C at 2.22 Å. One Si lies on a 4-fold site of C, with 4 Si at 2.15 Å. Those two atoms are 3.87 Å apart."}}], "search": {"charges_tried": [-3, -2, -1, 0, 1, 2, 3, 4, 5, 6, 7], "r2SCAN_relaxations_in_the_small_cell": 595, "r2SCAN_relaxations_in_the_main_cell": 53, "HSE06_relaxations": 30}, "host_crystal": {"lattice": "relaxed in r²SCAN", "primitive_cell_Å": ["3.0775 0.0000 0.0000", "-1.5388 2.6652 0.0000", "0.0000 0.0000 10.0765"], "atoms_Å": ["Si 0.0000 0.0000 10.0762", "Si 0.0000 0.0000 5.0380", "Si 0.0000 1.7768 2.5194", "Si 1.5388 0.8884 7.5577", "C 0.0000 0.0000 1.8885", "C 0.0000 0.0000 6.9268", "C 0.0000 1.7768 4.4143", "C 1.5388 0.8884 9.4526"], "static_permittivity_in_r2SCAN_xx_yy_zz": [9.7, 9.7, 10.4], "supercells": {"small": {"atoms": 96, "nearest_image_Å": 10.7}, "main": {"atoms": 160, "nearest_image_Å": 12.3, "matrix": [[0, 4, 0], [2, -1, -1], [-5, -2, 0]], "k_point": [0.188, 0.145, 0.25]}, "large": {"atoms": 320, "nearest_image_Å": 15.9}}}, "run_times": ["search of many r²SCAN relaxations, four at a time, in the small cell, 14 runs (96 to 97 atoms): 382 to 1,334 s each on 16 vCPUs (AMD EPYC).", "r²SCAN relaxation, in the main cell, 54 runs: 28 to 141 s each on 8 vCPUs (AMD EPYC).", "HSE06 band edges, in the primitive cell (8 atoms): 8 s on 32 vCPUs (AMD EPYC).", "r²SCAN band edges, in the primitive cell, 2 runs (8 atoms): 6 to 10 s each on 32 vCPUs (AMD EPYC).", "HSE06 relaxation, in the main cell, 31 runs: 5 to 13 s each on one H100.", "r²SCAN single point, in the main cell on 2×2×2 k-points, 33 runs: 29 to 87 s each on 16 vCPUs (AMD EPYC).", "r²SCAN single point, in the main cell, 15 runs: 14 to 45 s each on 8 vCPUs (AMD EPYC).", "r²SCAN relaxation, in the large cell: 31 s on 32 vCPUs (AMD EPYC).", "r²SCAN relaxation, in the large cell, 4 runs: 5 s each on one H100."]}